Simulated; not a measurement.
{"material": "amorphous Hf₀.₆Sc₀.₄O₁.₈ on GaN", "family": "amorphous insulators on GaN and silicon carbide", "design": {"channel": "GaN", "host": "Hf", "guest": "Sc", "share": 0.4, "nitrogen": 0}, "what": "one periodic stack of amorphous Hf₀.₆Sc₀.₄O₁.₈ and GaN(0001), with two interfaces", "formula": "Ga120Hf24Sc16H18N120O81", "method": "Quenched from the melt with the learned potential PET-MAD, and partly relaxed in r²SCAN with the channel's inner planes held. The barriers use this stack's line-up, HSE06 edges for the channel, and dielectric-dependent PBE0 edges for the vibrating glass. The channel is two mirrored halves, whose backs are capped with hydrogen and face each other across a gap.", "check_against_measurements": {"summary": "Barriers for holes were compared with 18 photoemission values from three groups, mostly of simple oxides on GaN. A change of insulator within one group's values was 0.63 eV off, against 1.03 eV for predicting no change, but among the metal oxides alone it was hardly better than predicting no change. Barriers for electrons failed the same check (1.6 eV off, no better than no change), and oxynitrides, the interface's own dipole and the other properties are unchecked.", "properties": {"barrier for holes": {"bar": "missed, with an error in a change of 0.63 eV, where 0.5 was allowed and predicting no change gives 1.03", "least_change_taken_as_resolved": "0.65 eV"}}, "failed": {"barrier for electrons": "an error in a change of 1.63 eV, against a bar of 0.50 and 1.60 for predicting no change"}}, "caveats": ["The hybrid's gaps of these glasses can miss those of real films by about 2 eV either way. Silica's is 9.9 eV against a measured 8.9 (Afanas'ev and Stesmans, 2000), and MgO's barriers on GaN are 2.3 eV for holes and 0.1 for electrons, against a measured 1.2 and 2.8 (Supardan and colleagues, 2019)."], "caution": "Some of these results are doubtful; see the notes after them.", "against_photoemission": "This very pair wasn't compared. In the check's HfO₂ on GaN, the barrier for holes is 0.31 eV above the median of 2 series of measurements (whose values span 1.3 eV). This design may miss by another amount.", "quench_ps": 13.8, "barriers_ev": {"electrons": 2.226, "holes": 0.696}, "r2scan_gap_at_one_k_point_ev": 2.342, "largest_force_left_ev_angstrom": 0.189, "structure_from_learned_potential": {"lattice_angstrom": [[9.567, 5.524, 0.0], [-9.567, 5.524, 0.0], [0.0, 0.0, 46.319]], "sites_fractional": [["Ga", 0.9969, 0.4986, 0.6055], ["Ga", 0.1662, 0.8331, 0.6078], ["Ga", 0.9954, 0.9999, 0.6062], ["Ga", 0.1674, 0.3328, 0.6062], ["Ga", 0.3303, 0.6647, 0.6054], ["Ga", 0.3302, 0.165, 0.6055], ["Ga", 0.497, 0.5001, 0.6034], ["Ga", 0.6659, 0.8326, 0.6052], ["Ga", 0.4962, 0.9994, 0.6051], ["Ga", 0.665, 0.3315, 0.6031], ["Ga", 0.8343, 0.6695, 0.6054], ["Ga", 0.83, 0.1624, 0.6073], ["N", 0.1634, 0.6655, 0.5926], ["N", 0.3297, 0.9984, 0.5918], ["N", 0.1638, 0.1649, 0.5919], ["N", 0.3303, 0.5001, 0.5912], ["N", 0.4975, 0.8319, 0.592], ["N", 0.4965, 0.3308, 0.5914], ["N", 0.6663, 0.6675, 0.5913], ["N", 0.8304, 0.9995, 0.5917], ["N", 0.6652, 0.1637, 0.5919], ["N", 0.8332, 0.5011, 0.5912], ["N", 0.0017, 0.8359, 0.593], ["N", 0.9978, 0.3309, 0.5932], ["Ga", 0.1662, 0.6669, 0.55], ["Ga", 0.3325, 0.9995, 0.5498], ["Ga", 0.1662, 0.1664, 0.5498], ["Ga", 0.3325, 0.5, 0.5493], ["Ga", 0.4997, 0.833, 0.5497], ["Ga", 0.499, 0.3324, 0.5492], ["Ga", 0.6671, 0.6673, 0.5493], ["Ga", 0.8332, 0.0002, 0.5497], ["Ga", 0.6668, 0.1657, 0.5496], ["Ga", 0.8339, 0.5007, 0.5493], ["Ga", 0.0009, 0.8341, 0.5503], ["Ga", 0.9997, 0.3327, 0.5503], ["N", 0.0, 0.5, 0.5359], ["N", 0.1667, 0.8333, 0.5359], ["N", 0.0, 0.0, 0.5359], ["N", 0.1667, 0.3333, 0.5359], ["N", 0.3333, 0.6667, 0.5359], ["N", 0.3333, 0.1667, 0.5359], ["N", 0.5, 0.5, 0.5359], ["N", 0.6667, 0.8333, 0.5359], ["N", 0.5, 0.0, 0.5359], ["N", 0.6667, 0.3333, 0.5359], ["N", 0.8333, 0.6667, 0.5359], ["N", 0.8333, 0.1667, 0.5359], ["Ga", 0.0, 0.5, 0.4936], ["Ga", 0.1667, 0.8333, 0.4936], ["Ga", 0.0, 0.0, 0.4936], ["Ga", 0.1667, 0.3333, 0.4936], ["Ga", 0.3333, 0.6667, 0.4936], ["Ga", 0.3333, 0.1667, 0.4936], ["Ga", 0.5, 0.5, 0.4936], ["Ga", 0.6667, 0.8333, 0.4936], ["Ga", 0.5, 0.0, 0.4936], ["Ga", 0.6667, 0.3333, 0.4936], ["Ga", 0.8333, 0.6667, 0.4936], ["Ga", 0.8333, 0.1667, 0.4936], ["N", 0.1667, 0.6667, 0.4798], ["N", 0.3333, 1.0, 0.4798], ["N", 0.1667, 0.1667, 0.4798], ["N", 0.3333, 0.5, 0.4798], ["N", 0.5, 0.8333, 0.4798], ["N", 0.5, 0.3333, 0.4798], ["N", 0.6667, 0.6667, 0.4798], ["N", 0.8333, 1.0, 0.4798], ["N", 0.6667, 0.1667, 0.4798], ["N", 0.8333, 0.5, 0.4798], ["N", 0.0, 0.8333, 0.4798], ["N", 1.0, 0.3333, 0.4798], ["Ga", 0.1667, 0.6667, 0.4375], ["Ga", 0.3333, 1.0, 0.4375], ["Ga", 0.1667, 0.1667, 0.4375], ["Ga", 0.3333, 0.5, 0.4375], ["Ga", 0.5, 0.8333, 0.4375], ["Ga", 0.5, 0.3333, 0.4375], ["Ga", 0.6667, 0.6667, 0.4375], ["Ga", 0.8333, 1.0, 0.4375], ["Ga", 0.6667, 0.1667, 0.4375], ["Ga", 0.8333, 0.5, 0.4375], ["Ga", 0.0, 0.8333, 0.4375], ["Ga", 1.0, 0.3333, 0.4375], ["N", 0.0, 0.5, 0.4237], ["N", 0.1667, 0.8333, 0.4237], ["N", 0.0, 0.0, 0.4237], ["N", 0.1667, 0.3333, 0.4237], ["N", 0.3333, 0.6667, 0.4237], ["N", 0.3333, 0.1667, 0.4237], ["N", 0.5, 0.5, 0.4237], ["N", 0.6667, 0.8333, 0.4237], ["N", 0.5, 0.0, 0.4237], ["N", 0.6667, 0.3333, 0.4237], ["N", 0.8333, 0.6667, 0.4237], ["N", 0.8333, 0.1667, 0.4237], ["Ga", 0.0, 0.5, 0.3815], ["Ga", 0.1667, 0.8333, 0.3815], ["Ga", 0.0, 0.0, 0.3815], ["Ga", 0.1667, 0.3333, 0.3815], ["Ga", 0.3333, 0.6667, 0.3815], ["Ga", 0.3333, 0.1667, 0.3815], ["Ga", 0.5, 0.5, 0.3815], ["Ga", 0.6667, 0.8333, 0.3815], ["Ga", 0.5, 0.0, 0.3815], ["Ga", 0.6667, 0.3333, 0.3815], ["Ga", 0.8333, 0.6667, 0.3815], ["Ga", 0.8333, 0.1667, 0.3815], ["N", 0.1667, 0.6667, 0.3676], ["N", 0.3333, 1.0, 0.3676], ["N", 0.1667, 0.1667, 0.3676], ["N", 0.3333, 0.5, 0.3676], ["N", 0.5, 0.8333, 0.3676], ["N", 0.5, 0.3333, 0.3676], ["N", 0.6667, 0.6667, 0.3676], ["N", 0.8333, 1.0, 0.3676], ["N", 0.6667, 0.1667, 0.3676], ["N", 0.8333, 0.5, 0.3676], ["N", 0.0, 0.8333, 0.3676], ["N", 1.0, 0.3333, 0.3676], ["H", 0.3333, 1.0, 0.3456], ["H", 0.1667, 0.1667, 0.3456], ["H", 0.3333, 0.5, 0.3456], ["H", 0.5, 0.8333, 0.3456], ["H", 0.6667, 0.6667, 0.3456], ["H", 0.6667, 0.1667, 0.3456], ["H", 0.8333, 0.5, 0.3456], ["H", 0.0, 0.8333, 0.3456], ["H", 1.0, 0.3333, 0.3456], ["Ga", 0.9942, 0.4997, 0.9999], ["Ga", 0.1675, 0.8374, 0.0004], ["Ga", 0.0008, 0.0011, 0.9994], ["Ga", 0.1655, 0.3337, 0.0015], ["Ga", 0.3353, 0.6684, 0.0003], ["Ga", 0.3307, 0.1661, 0.0006], ["Ga", 0.4997, 0.5007, 0.0076], ["Ga", 0.6673, 0.8384, 0.9963], ["Ga", 0.5026, 0.0018, 0.9987], ["Ga", 0.6686, 0.3344, 0.0035], ["Ga", 0.834, 0.6684, 0.9993], ["Ga", 0.8328, 0.1671, 0.999], ["N", 0.165, 0.6671, 0.0132], ["N", 0.3361, 0.0012, 0.0138], ["N", 0.1661, 0.1661, 0.0145], ["N", 0.3334, 0.5014, 0.0147], ["N", 0.5029, 0.8357, 0.0128], ["N", 0.4975, 0.3325, 0.0149], ["N", 0.6668, 0.6709, 0.0126], ["N", 0.833, 0.9996, 0.013], ["N", 0.6675, 0.1661, 0.0144], ["N", 0.8326, 0.5045, 0.0149], ["N", 0.9991, 0.8335, 0.0137], ["N", 0.9971, 0.3354, 0.0138], ["Ga", 0.1661, 0.6667, 0.0557], ["Ga", 0.3343, 0.9997, 0.0559], ["Ga", 0.1662, 0.1659, 0.0563], ["Ga", 0.3316, 0.5003, 0.0572], ["Ga", 0.5013, 0.8343, 0.0553], ["Ga", 0.4992, 0.3315, 0.0574], ["Ga", 0.6691, 0.67, 0.0562], ["Ga", 0.8334, 0.0001, 0.0553], ["Ga", 0.6671, 0.1654, 0.0563], ["Ga", 0.8343, 0.5014, 0.0566], ["Ga", 0.0003, 0.8338, 0.0559], ["Ga", 0.9986, 0.3333, 0.0559], ["N", 0.0, 0.5, 0.0699], ["N", 0.1667, 0.8333, 0.0699], ["N", 0.0, 0.0, 0.0699], ["N", 0.1667, 0.3333, 0.0699], ["N", 0.3333, 0.6667, 0.0699], ["N", 0.3333, 0.1667, 0.0699], ["N", 0.5, 0.5, 0.0699], ["N", 0.6667, 0.8333, 0.0699], ["N", 0.5, 0.0, 0.0699], ["N", 0.6667, 0.3333, 0.0699], ["N", 0.8333, 0.6667, 0.0699], ["N", 0.8333, 0.1667, 0.0699], ["Ga", 0.0, 0.5, 0.1121], ["Ga", 0.1667, 0.8333, 0.1121], ["Ga", 0.0, 0.0, 0.1121], ["Ga", 0.1667, 0.3333, 0.1121], ["Ga", 0.3333, 0.6667, 0.1121], ["Ga", 0.3333, 0.1667, 0.1121], ["Ga", 0.5, 0.5, 0.1121], ["Ga", 0.6667, 0.8333, 0.1121], ["Ga", 0.5, 0.0, 0.1121], ["Ga", 0.6667, 0.3333, 0.1121], ["Ga", 0.8333, 0.6667, 0.1121], ["Ga", 0.8333, 0.1667, 0.1121], ["N", 0.1667, 0.6667, 0.126], ["N", 0.3333, 1.0, 0.126], ["N", 0.1667, 0.1667, 0.126], ["N", 0.3333, 0.5, 0.126], ["N", 0.5, 0.8333, 0.126], ["N", 0.5, 0.3333, 0.126], ["N", 0.6667, 0.6667, 0.126], ["N", 0.8333, 1.0, 0.126], ["N", 0.6667, 0.1667, 0.126], ["N", 0.8333, 0.5, 0.126], ["N", 0.0, 0.8333, 0.126], ["N", 1.0, 0.3333, 0.126], ["Ga", 0.1667, 0.6667, 0.1682], ["Ga", 0.3333, 1.0, 0.1682], ["Ga", 0.1667, 0.1667, 0.1682], ["Ga", 0.3333, 0.5, 0.1682], ["Ga", 0.5, 0.8333, 0.1682], ["Ga", 0.5, 0.3333, 0.1682], ["Ga", 0.6667, 0.6667, 0.1682], ["Ga", 0.8333, 1.0, 0.1682], ["Ga", 0.6667, 0.1667, 0.1682], ["Ga", 0.8333, 0.5, 0.1682], ["Ga", 0.0, 0.8333, 0.1682], ["Ga", 1.0, 0.3333, 0.1682], ["N", 0.0, 0.5, 0.182], ["N", 0.1667, 0.8333, 0.182], ["N", 0.0, 0.0, 0.182], ["N", 0.1667, 0.3333, 0.182], ["N", 0.3333, 0.6667, 0.182], ["N", 0.3333, 0.1667, 0.182], ["N", 0.5, 0.5, 0.182], ["N", 0.6667, 0.8333, 0.182], ["N", 0.5, 0.0, 0.182], ["N", 0.6667, 0.3333, 0.182], ["N", 0.8333, 0.6667, 0.182], ["N", 0.8333, 0.1667, 0.182], ["Ga", 0.0, 0.5, 0.2243], ["Ga", 0.1667, 0.8333, 0.2243], ["Ga", 0.0, 0.0, 0.2243], ["Ga", 0.1667, 0.3333, 0.2243], ["Ga", 0.3333, 0.6667, 0.2243], ["Ga", 0.3333, 0.1667, 0.2243], ["Ga", 0.5, 0.5, 0.2243], ["Ga", 0.6667, 0.8333, 0.2243], ["Ga", 0.5, 0.0, 0.2243], ["Ga", 0.6667, 0.3333, 0.2243], ["Ga", 0.8333, 0.6667, 0.2243], ["Ga", 0.8333, 0.1667, 0.2243], ["N", 0.1667, 0.6667, 0.2381], ["N", 0.3333, 1.0, 0.2381], ["N", 0.1667, 0.1667, 0.2381], ["N", 0.3333, 0.5, 0.2381], ["N", 0.5, 0.8333, 0.2381], ["N", 0.5, 0.3333, 0.2381], ["N", 0.6667, 0.6667, 0.2381], ["N", 0.8333, 1.0, 0.2381], ["N", 0.6667, 0.1667, 0.2381], ["N", 0.8333, 0.5, 0.2381], ["N", 0.0, 0.8333, 0.2381], ["N", 1.0, 0.3333, 0.2381], ["H", 0.3333, 1.0, 0.2601], ["H", 0.1667, 0.1667, 0.2601], ["H", 0.3333, 0.5, 0.2601], ["H", 0.5, 0.8333, 0.2601], ["H", 0.6667, 0.6667, 0.2601], ["H", 0.6667, 0.1667, 0.2601], ["H", 0.8333, 0.5, 0.2601], ["H", 0.0, 0.8333, 0.2601], ["H", 1.0, 0.3333, 0.2601], ["Hf", 0.505, 0.8591, 0.7915], ["Sc", 0.0562, 0.6908, 0.8748], ["O", 0.1526, 0.9769, 0.7516], ["O", 0.1167, 0.3898, 0.8056], ["O", 0.1668, 0.0038, 0.6929], ["O", 0.0125, 0.9962, 0.9597], ["O", 0.7771, 0.2507, 0.8614], ["O", 0.341, 0.8368, 0.694], ["O", 0.3395, 0.1558, 0.9609], ["O", 0.9358, 0.3337, 0.7036], ["O", 0.1567, 0.791, 0.7984], ["Hf", 0.1692, 0.669, 0.9441], ["O", 0.6686, 0.8706, 0.8129], ["Sc", 0.9752, 0.9488, 0.7278], ["O", 0.0936, 0.6596, 0.7215], ["O", 0.8532, 0.0168, 0.9141], ["Sc", 0.4901, 0.3013, 0.825], ["O", 0.8205, 0.1636, 0.648], ["O", 0.1704, 0.2613, 0.7607], ["O", 0.0136, 0.8738, 0.9086], ["O", 0.3592, 0.0427, 0.9107], ["O", 0.4996, 0.1855, 0.86], ["Hf", 0.6126, 0.6747, 0.7274], ["O", 0.8937, 0.7641, 0.7572], ["O", 0.9637, 0.7728, 0.8503], ["Sc", 0.1231, 0.5926, 0.8073], ["O", 0.9918, 0.192, 0.8599], ["Hf", 0.8271, 0.8207, 0.9314], ["Sc", 0.5179, 0.0011, 0.7267], ["O", 0.9126, 0.2719, 0.7615], ["Sc", 0.1009, 0.3139, 0.7203], ["Sc", 0.3513, 0.4853, 0.6729], ["Hf", 0.1373, 0.9311, 0.8266], ["O", 0.7574, 0.6723, 0.8092], ["O", 0.7886, 0.8262, 0.705], ["Sc", 0.7582, 0.695, 0.856], ["O", 0.3187, 0.0976, 0.8086], ["O", 0.2352, 0.8569, 0.8555], ["Hf", 0.1813, 0.0114, 0.9322], ["Sc", 0.7945, 0.4964, 0.9363], ["O", 0.9926, 0.112, 0.7002], ["O", 0.6815, 0.8525, 0.956], ["O", 0.5984, 0.3772, 0.9151], ["O", 0.7389, 0.3601, 0.7486], ["O", 0.9798, 0.5235, 0.9598], ["O", 0.1529, 0.4897, 0.7502], ["Hf", 0.6777, 0.3506, 0.878], ["O", 0.3818, 0.8277, 0.7513], ["O", 0.0062, 0.0014, 0.8068], ["O", 0.9796, 0.0198, 0.6458], ["O", 0.7375, 0.6907, 0.9006], ["Sc", 0.151, 0.654, 0.6709], ["O", 0.1963, 0.3313, 0.6453], ["Hf", 0.2964, 0.6554, 0.7263], ["O", 0.9909, 0.4941, 0.6472], ["Sc", 0.0826, 0.7707, 0.7581], ["Sc", 0.7624, 0.535, 0.7816], ["O", 0.4743, 0.9853, 0.6451], ["O", 0.5747, 0.9505, 0.8889], ["O", 0.9077, 0.0225, 0.759], ["Sc", 0.948, 0.453, 0.7393], ["O", 0.4896, 0.1379, 0.701], ["O", 0.0582, 0.5426, 0.8481], ["O", 0.5916, 0.0457, 0.7678], ["Hf", 0.1509, 0.1525, 0.6696], ["O", 0.19, 0.7037, 0.9042], ["O", 0.5008, 0.498, 0.6431], ["O", 0.2008, 0.5191, 0.6924], ["O", 0.4048, 0.566, 0.7451], ["O", 0.6773, 0.3436, 0.6429], ["O", 0.5101, 0.9581, 0.831], ["O", 0.6675, 0.3439, 0.9646], ["O", 0.6595, 0.3464, 0.8032], ["O", 0.0254, 0.3559, 0.9102], ["O", 0.6347, 0.5266, 0.7493], ["O", 0.6639, 0.8499, 0.6454], ["Hf", 0.3285, 0.005, 0.6734], ["O", 0.8162, 0.1475, 0.8112], ["Hf", 0.0014, 0.0318, 0.877], ["O", 0.1374, 0.1501, 0.9124], ["O", 0.8745, 0.5037, 0.8943], ["Hf", 0.4265, 0.9849, 0.8696], ["Hf", 0.8366, 0.3313, 0.6683], ["O", 0.3264, 0.6668, 0.9613], ["Hf", 0.9757, 0.3562, 0.8698], ["O", 0.4445, 0.2207, 0.7505], ["Hf", 0.9869, 0.188, 0.7896], ["Hf", 0.5869, 0.3538, 0.7239], ["Hf", 0.5188, 0.1937, 0.9373], ["Hf", 0.6737, 0.0181, 0.9289], ["O", 0.8395, 0.1567, 0.9592], ["O", 0.754, 0.4306, 0.6934], ["O", 0.5522, 0.4926, 0.6977], ["Sc", 0.8162, 0.9852, 0.6752], ["O", 0.1799, 0.824, 0.6479], ["O", 0.6319, 0.7959, 0.7616], ["O", 0.6392, 0.9775, 0.6963], ["O", 0.3829, 0.3628, 0.7982], ["O", 0.3378, 0.6566, 0.7996], ["O", 0.534, 0.0278, 0.959], ["Sc", 0.73, 0.2286, 0.7829], ["Hf", 0.0218, 0.2129, 0.9358], ["Hf", 0.5009, 0.8385, 0.6669], ["O", 0.823, 0.6659, 0.6449], ["O", 0.4732, 0.6869, 0.6975], ["Hf", 0.6701, 0.5057, 0.6623], ["O", 0.3309, 0.6634, 0.6462], ["O", 0.961, 0.5583, 0.778], ["Sc", 0.7178, 0.0165, 0.8461], ["O", 0.8199, 0.668, 0.959], ["O", 0.3105, 0.1413, 0.6458], ["O", 0.6303, 0.4674, 0.8531], ["O", 0.1731, 0.843, 0.9596], ["O", 0.1688, 0.0627, 0.8582], ["Hf", 0.2963, 0.4672, 0.7813], ["O", 0.2579, 0.3125, 0.6985], ["Hf", 0.81, 0.8512, 0.7875], ["O", 0.6753, 0.1923, 0.9152], ["O", 0.8085, 0.9027, 0.8595], ["O", 0.1625, 0.3303, 0.9631], ["Hf", 0.2773, 0.1577, 0.7715]]}, "structure_after_r2scan": {"lattice_angstrom": [[9.567, 5.524, 0.0], [-9.567, 5.524, 0.0], [0.0, 0.0, 46.319]], "sites_fractional": [["Ga", 0.9976, 0.4969, 0.6061], ["Ga", 0.1666, 0.8298, 0.6082], ["Ga", 0.9953, 0.9976, 0.6065], ["Ga", 0.1681, 0.3301, 0.6067], ["Ga", 0.3307, 0.6622, 0.6062], ["Ga", 0.3302, 0.1623, 0.6056], ["Ga", 0.4977, 0.498, 0.604], ["Ga", 0.6659, 0.8307, 0.6055], ["Ga", 0.4967, 0.9963, 0.6056], ["Ga", 0.6654, 0.3298, 0.6032], ["Ga", 0.8341, 0.6669, 0.6058], ["Ga", 0.8303, 0.1606, 0.6074], ["N", 0.1642, 0.663, 0.5928], ["N", 0.3304, 0.9959, 0.5921], ["N", 0.164, 0.1625, 0.592], ["N", 0.3309, 0.4978, 0.5916], ["N", 0.4975, 0.8293, 0.5921], ["N", 0.4967, 0.3289, 0.5915], ["N", 0.6665, 0.6658, 0.5915], ["N", 0.8306, 0.9977, 0.5918], ["N", 0.6652, 0.1618, 0.592], ["N", 0.8342, 0.4994, 0.5914], ["N", 0.002, 0.8335, 0.5932], ["N", 0.9987, 0.3294, 0.5935], ["Ga", 0.1664, 0.6665, 0.5503], ["Ga", 0.3326, 0.9992, 0.55], ["Ga", 0.1662, 0.1661, 0.55], ["Ga", 0.3325, 0.4998, 0.5497], ["Ga", 0.4996, 0.8327, 0.55], ["Ga", 0.499, 0.3323, 0.5494], ["Ga", 0.6671, 0.6671, 0.5496], ["Ga", 0.8332, 0.0001, 0.5499], ["Ga", 0.6667, 0.1654, 0.5498], ["Ga", 0.8342, 0.5007, 0.5495], ["Ga", 0.001, 0.8339, 0.5505], ["Ga", 0.9999, 0.3326, 0.5506], ["N", 0.0, 0.5, 0.5359], ["N", 0.1667, 0.8333, 0.5359], ["N", 0.0, 0.0, 0.5359], ["N", 0.1667, 0.3333, 0.5359], ["N", 0.3333, 0.6667, 0.5359], ["N", 0.3333, 0.1667, 0.5359], ["N", 0.5, 0.5, 0.5359], ["N", 0.6667, 0.8333, 0.5359], ["N", 0.5, 0.0, 0.5359], ["N", 0.6667, 0.3333, 0.5359], ["N", 0.8333, 0.6667, 0.5359], ["N", 0.8333, 0.1667, 0.5359], ["Ga", 0.0, 0.5, 0.4936], ["Ga", 0.1667, 0.8333, 0.4936], ["Ga", 0.0, 0.0, 0.4936], ["Ga", 0.1667, 0.3333, 0.4936], ["Ga", 0.3333, 0.6667, 0.4936], ["Ga", 0.3333, 0.1667, 0.4936], ["Ga", 0.5, 0.5, 0.4936], ["Ga", 0.6667, 0.8333, 0.4936], ["Ga", 0.5, 0.0, 0.4936], ["Ga", 0.6667, 0.3333, 0.4936], ["Ga", 0.8333, 0.6667, 0.4936], ["Ga", 0.8333, 0.1667, 0.4936], ["N", 0.1667, 0.6667, 0.4798], ["N", 0.3333, 1.0, 0.4798], ["N", 0.1667, 0.1667, 0.4798], ["N", 0.3333, 0.5, 0.4798], ["N", 0.5, 0.8333, 0.4798], ["N", 0.5, 0.3333, 0.4798], ["N", 0.6667, 0.6667, 0.4798], ["N", 0.8333, 1.0, 0.4798], ["N", 0.6667, 0.1667, 0.4798], ["N", 0.8333, 0.5, 0.4798], ["N", 0.0, 0.8333, 0.4798], ["N", 1.0, 0.3333, 0.4798], ["Ga", 0.1667, 0.6667, 0.4375], ["Ga", 0.3333, 1.0, 0.4375], ["Ga", 0.1667, 0.1667, 0.4375], ["Ga", 0.3333, 0.5, 0.4375], ["Ga", 0.5, 0.8333, 0.4375], ["Ga", 0.5, 0.3333, 0.4375], ["Ga", 0.6667, 0.6667, 0.4375], ["Ga", 0.8333, 1.0, 0.4375], ["Ga", 0.6667, 0.1667, 0.4375], ["Ga", 0.8333, 0.5, 0.4375], ["Ga", 0.0, 0.8333, 0.4375], ["Ga", 1.0, 0.3333, 0.4375], ["N", 0.0, 0.5, 0.4237], ["N", 0.1667, 0.8333, 0.4237], ["N", 0.0, 0.0, 0.4237], ["N", 0.1667, 0.3333, 0.4237], ["N", 0.3333, 0.6667, 0.4237], ["N", 0.3333, 0.1667, 0.4237], ["N", 0.5, 0.5, 0.4237], ["N", 0.6667, 0.8333, 0.4237], ["N", 0.5, 0.0, 0.4237], ["N", 0.6667, 0.3333, 0.4237], ["N", 0.8333, 0.6667, 0.4237], ["N", 0.8333, 0.1667, 0.4237], ["Ga", 0.0, 0.5, 0.3815], ["Ga", 0.1667, 0.8333, 0.3815], ["Ga", 0.0, 0.0, 0.3815], ["Ga", 0.1667, 0.3333, 0.3815], ["Ga", 0.3333, 0.6667, 0.3815], ["Ga", 0.3333, 0.1667, 0.3815], ["Ga", 0.5, 0.5, 0.3815], ["Ga", 0.6667, 0.8333, 0.3815], ["Ga", 0.5, 0.0, 0.3815], ["Ga", 0.6667, 0.3333, 0.3815], ["Ga", 0.8333, 0.6667, 0.3815], ["Ga", 0.8333, 0.1667, 0.3815], ["N", 0.1667, 0.6667, 0.3676], ["N", 0.3333, 1.0, 0.3676], ["N", 0.1667, 0.1667, 0.3676], ["N", 0.3333, 0.5, 0.3676], ["N", 0.5, 0.8333, 0.3676], ["N", 0.5, 0.3333, 0.3676], ["N", 0.6667, 0.6667, 0.3676], ["N", 0.8333, 1.0, 0.3676], ["N", 0.6667, 0.1667, 0.3676], ["N", 0.8333, 0.5, 0.3676], ["N", 0.0, 0.8333, 0.3676], ["N", 1.0, 0.3333, 0.3676], ["H", 0.3333, 1.0, 0.3456], ["H", 0.1667, 0.1667, 0.3456], ["H", 0.3333, 0.5, 0.3456], ["H", 0.5, 0.8333, 0.3456], ["H", 0.6667, 0.6667, 0.3456], ["H", 0.6667, 0.1667, 0.3456], ["H", 0.8333, 0.5, 0.3456], ["H", 0.0, 0.8333, 0.3456], ["H", 1.0, 0.3333, 0.3456], ["Ga", 0.9971, 0.5015, 0.999], ["Ga", 0.1693, 0.8386, 0.0007], ["Ga", 0.0028, 0.0026, 0.9993], ["Ga", 0.1662, 0.3345, 0.9987], ["Ga", 0.3375, 0.6705, 0.0003], ["Ga", 0.3329, 0.1677, 0.9999], ["Ga", 0.5011, 0.5019, 0.007], ["Ga", 0.6684, 0.8399, 0.9974], ["Ga", 0.5055, 0.0048, 0.9983], ["Ga", 0.6707, 0.3388, 0.0009], ["Ga", 0.8366, 0.6698, 0.0005], ["Ga", 0.8376, 0.1707, 0.9968], ["N", 0.1675, 0.6691, 0.0136], ["N", 0.3388, 0.0036, 0.0136], ["N", 0.1684, 0.1691, 0.0137], ["N", 0.3333, 0.501, 0.0139], ["N", 0.5044, 0.8385, 0.0131], ["N", 0.4994, 0.3339, 0.0145], ["N", 0.6676, 0.6722, 0.0133], ["N", 0.8355, 0.0032, 0.0127], ["N", 0.6719, 0.1711, 0.0131], ["N", 0.8346, 0.5044, 0.0146], ["N", 0.0021, 0.8362, 0.0142], ["N", 0.0002, 0.3365, 0.0129], ["Ga", 0.166, 0.6667, 0.0556], ["Ga", 0.3346, 0.0002, 0.0557], ["Ga", 0.1666, 0.1668, 0.0556], ["Ga", 0.3311, 0.4997, 0.0565], ["Ga", 0.5012, 0.8348, 0.0554], ["Ga", 0.4997, 0.3315, 0.0569], ["Ga", 0.6687, 0.6698, 0.0563], ["Ga", 0.8339, 0.0011, 0.055], ["Ga", 0.6681, 0.1667, 0.0552], ["Ga", 0.8342, 0.5007, 0.0562], ["Ga", 0.0008, 0.8343, 0.056], ["Ga", 0.999, 0.3333, 0.0551], ["N", 0.0, 0.5, 0.0699], ["N", 0.1667, 0.8333, 0.0699], ["N", 0.0, 0.0, 0.0699], ["N", 0.1667, 0.3333, 0.0699], ["N", 0.3333, 0.6667, 0.0699], ["N", 0.3333, 0.1667, 0.0699], ["N", 0.5, 0.5, 0.0699], ["N", 0.6667, 0.8333, 0.0699], ["N", 0.5, 0.0, 0.0699], ["N", 0.6667, 0.3333, 0.0699], ["N", 0.8333, 0.6667, 0.0699], ["N", 0.8333, 0.1667, 0.0699], ["Ga", 0.0, 0.5, 0.1121], ["Ga", 0.1667, 0.8333, 0.1121], ["Ga", 0.0, 0.0, 0.1121], ["Ga", 0.1667, 0.3333, 0.1121], ["Ga", 0.3333, 0.6667, 0.1121], ["Ga", 0.3333, 0.1667, 0.1121], ["Ga", 0.5, 0.5, 0.1121], ["Ga", 0.6667, 0.8333, 0.1121], ["Ga", 0.5, 0.0, 0.1121], ["Ga", 0.6667, 0.3333, 0.1121], ["Ga", 0.8333, 0.6667, 0.1121], ["Ga", 0.8333, 0.1667, 0.1121], ["N", 0.1667, 0.6667, 0.126], ["N", 0.3333, 1.0, 0.126], ["N", 0.1667, 0.1667, 0.126], ["N", 0.3333, 0.5, 0.126], ["N", 0.5, 0.8333, 0.126], ["N", 0.5, 0.3333, 0.126], ["N", 0.6667, 0.6667, 0.126], ["N", 0.8333, 1.0, 0.126], ["N", 0.6667, 0.1667, 0.126], ["N", 0.8333, 0.5, 0.126], ["N", 0.0, 0.8333, 0.126], ["N", 1.0, 0.3333, 0.126], ["Ga", 0.1667, 0.6667, 0.1682], ["Ga", 0.3333, 1.0, 0.1682], ["Ga", 0.1667, 0.1667, 0.1682], ["Ga", 0.3333, 0.5, 0.1682], ["Ga", 0.5, 0.8333, 0.1682], ["Ga", 0.5, 0.3333, 0.1682], ["Ga", 0.6667, 0.6667, 0.1682], ["Ga", 0.8333, 1.0, 0.1682], ["Ga", 0.6667, 0.1667, 0.1682], ["Ga", 0.8333, 0.5, 0.1682], ["Ga", 0.0, 0.8333, 0.1682], ["Ga", 1.0, 0.3333, 0.1682], ["N", 0.0, 0.5, 0.182], ["N", 0.1667, 0.8333, 0.182], ["N", 0.0, 0.0, 0.182], ["N", 0.1667, 0.3333, 0.182], ["N", 0.3333, 0.6667, 0.182], ["N", 0.3333, 0.1667, 0.182], ["N", 0.5, 0.5, 0.182], ["N", 0.6667, 0.8333, 0.182], ["N", 0.5, 0.0, 0.182], ["N", 0.6667, 0.3333, 0.182], ["N", 0.8333, 0.6667, 0.182], ["N", 0.8333, 0.1667, 0.182], ["Ga", 0.0, 0.5, 0.2243], ["Ga", 0.1667, 0.8333, 0.2243], ["Ga", 0.0, 0.0, 0.2243], ["Ga", 0.1667, 0.3333, 0.2243], ["Ga", 0.3333, 0.6667, 0.2243], ["Ga", 0.3333, 0.1667, 0.2243], ["Ga", 0.5, 0.5, 0.2243], ["Ga", 0.6667, 0.8333, 0.2243], ["Ga", 0.5, 0.0, 0.2243], ["Ga", 0.6667, 0.3333, 0.2243], ["Ga", 0.8333, 0.6667, 0.2243], ["Ga", 0.8333, 0.1667, 0.2243], ["N", 0.1667, 0.6667, 0.2381], ["N", 0.3333, 1.0, 0.2381], ["N", 0.1667, 0.1667, 0.2381], ["N", 0.3333, 0.5, 0.2381], ["N", 0.5, 0.8333, 0.2381], ["N", 0.5, 0.3333, 0.2381], ["N", 0.6667, 0.6667, 0.2381], ["N", 0.8333, 1.0, 0.2381], ["N", 0.6667, 0.1667, 0.2381], ["N", 0.8333, 0.5, 0.2381], ["N", 0.0, 0.8333, 0.2381], ["N", 1.0, 0.3333, 0.2381], ["H", 0.3333, 1.0, 0.2601], ["H", 0.1667, 0.1667, 0.2601], ["H", 0.3333, 0.5, 0.2601], ["H", 0.5, 0.8333, 0.2601], ["H", 0.6667, 0.6667, 0.2601], ["H", 0.6667, 0.1667, 0.2601], ["H", 0.8333, 0.5, 0.2601], ["H", 0.0, 0.8333, 0.2601], ["H", 1.0, 0.3333, 0.2601], ["Hf", 0.5112, 0.8436, 0.7923], ["Sc", 0.0601, 0.6713, 0.8737], ["O", 0.1498, 0.9643, 0.7514], ["O", 0.1137, 0.3604, 0.8111], ["O", 0.168, 0.9953, 0.6924], ["O", 0.0119, 0.9926, 0.9597], ["O", 0.8019, 0.2562, 0.8593], ["O", 0.3409, 0.8303, 0.6946], ["O", 0.339, 0.1551, 0.9602], ["O", 0.939, 0.3254, 0.7034], ["O", 0.1557, 0.7771, 0.7977], ["Hf", 0.1738, 0.6722, 0.9446], ["O", 0.6792, 0.8607, 0.8133], ["Sc", 0.9692, 0.932, 0.7284], ["O", 0.0943, 0.647, 0.7215], ["O", 0.8531, 0.012, 0.9134], ["Sc", 0.4903, 0.284, 0.8259], ["O", 0.8197, 0.16, 0.6478], ["O", 0.168, 0.2461, 0.7616], ["O", 0.009, 0.862, 0.9109], ["O", 0.3583, 0.0351, 0.9103], ["O", 0.5094, 0.167, 0.8586], ["Hf", 0.6096, 0.6569, 0.7286], ["O", 0.8894, 0.7467, 0.7562], ["O", 0.9756, 0.7833, 0.8546], ["Sc", 0.1258, 0.5839, 0.8053], ["O", 0.954, 0.1235, 0.8552], ["Hf", 0.831, 0.8289, 0.9345], ["Sc", 0.514, 0.991, 0.7276], ["O", 0.9198, 0.2583, 0.7614], ["Sc", 0.0937, 0.2945, 0.7219], ["Sc", 0.3494, 0.4753, 0.6739], ["Hf", 0.1469, 0.9216, 0.8267], ["O", 0.7716, 0.6554, 0.8114], ["O", 0.7829, 0.8116, 0.7052], ["Sc", 0.7629, 0.6608, 0.8607], ["O", 0.3224, 0.0814, 0.8074], ["O", 0.2395, 0.8431, 0.8545], ["Hf", 0.1843, 0.0074, 0.9321], ["Sc", 0.7597, 0.5208, 0.9301], ["O", 0.9893, 0.0984, 0.7011], ["O", 0.6823, 0.8584, 0.9572], ["O", 0.5834, 0.3625, 0.9109], ["O", 0.739, 0.3413, 0.7482], ["O", 0.9916, 0.5252, 0.9596], ["O", 0.153, 0.4822, 0.7536], ["Hf", 0.6881, 0.3322, 0.8772], ["O", 0.3817, 0.8145, 0.7519], ["O", 0.0043, 0.9781, 0.8068], ["O", 0.9776, 0.0139, 0.646], ["O", 0.7296, 0.6659, 0.9086], ["Sc", 0.151, 0.6489, 0.673], ["O", 0.1971, 0.3236, 0.6456], ["Hf", 0.2968, 0.6409, 0.728], ["O", 0.9927, 0.4902, 0.6476], ["Sc", 0.0798, 0.758, 0.7577], ["Sc", 0.7598, 0.5149, 0.7827], ["O", 0.4748, 0.9759, 0.6453], ["O", 0.5797, 0.9412, 0.8897], ["O", 0.9001, 0.0013, 0.7598], ["Sc", 0.9482, 0.4393, 0.74], ["O", 0.494, 0.1312, 0.6998], ["O", 0.0554, 0.5303, 0.845], ["O", 0.5956, 0.0271, 0.7679], ["Hf", 0.1491, 0.1426, 0.6701], ["O", 0.1905, 0.6967, 0.9042], ["O", 0.5026, 0.4932, 0.6436], ["O", 0.2023, 0.5125, 0.6933], ["O", 0.4002, 0.5444, 0.7458], ["O", 0.6794, 0.3417, 0.643], ["O", 0.5122, 0.936, 0.8316], ["O", 0.6563, 0.3571, 0.9624], ["O", 0.6574, 0.3266, 0.8029], ["O", 0.0428, 0.3397, 0.8981], ["O", 0.6327, 0.5081, 0.7502], ["O", 0.6618, 0.8443, 0.6456], ["Hf", 0.331, 0.9988, 0.6732], ["O", 0.8162, 0.1368, 0.8111], ["Hf", 0.9955, 0.9869, 0.8759], ["O", 0.1325, 0.1337, 0.9101], ["O", 0.8563, 0.5243, 0.8908], ["Hf", 0.4301, 0.9689, 0.8696], ["Hf", 0.8385, 0.3268, 0.6686], ["O", 0.3327, 0.6714, 0.9614], ["Hf", 0.9979, 0.3228, 0.8568], ["O", 0.4462, 0.1962, 0.7497], ["Hf", 0.9812, 0.1621, 0.79], ["Hf", 0.5885, 0.3402, 0.7241], ["Hf", 0.5187, 0.1947, 0.9362], ["Hf", 0.6775, 0.0195, 0.929], ["O", 0.8475, 0.1638, 0.9567], ["O", 0.7553, 0.4238, 0.6938], ["O", 0.5478, 0.4781, 0.6984], ["Sc", 0.8126, 0.9735, 0.6762], ["O", 0.1812, 0.8158, 0.6479], ["O", 0.6283, 0.7718, 0.7634], ["O", 0.6378, 0.9684, 0.697], ["O", 0.386, 0.3463, 0.7972], ["O", 0.3403, 0.6394, 0.8], ["O", 0.5392, 0.0327, 0.9586], ["Sc", 0.7306, 0.2117, 0.7828], ["Hf", 0.026, 0.2145, 0.9302], ["Hf", 0.4989, 0.8283, 0.668], ["O", 0.8218, 0.6605, 0.6451], ["O", 0.4731, 0.6768, 0.6987], ["Hf", 0.6709, 0.5007, 0.6632], ["O", 0.3318, 0.6558, 0.6468], ["O", 0.9589, 0.5452, 0.7776], ["Sc", 0.7252, 0.9896, 0.8482], ["O", 0.8225, 0.6783, 0.9614], ["O", 0.3096, 0.1344, 0.6457], ["O", 0.6265, 0.4453, 0.8527], ["O", 0.1765, 0.8449, 0.9602], ["O", 0.1751, 0.0581, 0.8569], ["Hf", 0.2941, 0.4487, 0.7826], ["O", 0.2523, 0.3008, 0.6992], ["Hf", 0.8116, 0.8274, 0.7889], ["O", 0.6748, 0.1904, 0.913], ["O", 0.7856, 0.8534, 0.8634], ["O", 0.157, 0.3261, 0.9601], ["Hf", 0.2817, 0.1451, 0.771]]}, "definitions": "The barrier for holes is the channel's valence edge less the insulator's, and that for electrons is the insulator's conduction edge less the channel's. By our own rule, the glass's valence edge passes over one filled level for every 20 anions, which in oxides usually puts it 0.2 to 0.7 eV under the highest, and with nitrogen can put it further. Its conduction edge passes over up to as many empty levels that are spread over fewer than ten atoms.", "notes_on_the_results": {"known_limit": "Against 12 measured cases on GaN and SiC, ten of this method's conduction edges were within about 0.8 eV, as often high as low. MgO's was about 3 eV too low, and that of an oxide of Al and Ti 1.5 eV too high. So a change in the barrier for electrons between insulators was no better than predicting none. "}, "run_times": ["r²SCAN and HSE06 on the channel's crystal (4 atoms): 11 s on 16 vCPUs (Intel Xeon).", "melt, quench and vibrations of the glass with PET-MAD, 6 runs (98 atoms): 1,134 to 1,281 s each on 4 vCPUs (Intel Xeon).", "r²SCAN relaxation of the glass in the DFT code, 6 runs (98 atoms): 154 to 332 s each on 16 vCPUs (AMD EPYC, Intel Xeon).", "levels of the glass in the DFT code, once with HSE06 and twice with dielectric-dependent PBE0, 6 runs (98 atoms): 350 to 711 s each on 16 vCPUs (AMD EPYC, Intel Xeon).", "melt and quench of the insulator on the channel with PET-MAD, 10 runs (289 atoms): 847 to 1,602 s each on 16 vCPUs (AMD EPYC, Intel Xeon).", "r²SCAN relaxation of the stack in the DFT code, 10 runs (379 atoms): 498 to 1,521 s each on 16 vCPUs (AMD EPYC)."]}